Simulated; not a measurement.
{"formula": "NdNi4Cd", "space_group": "F-43m", "property": "electric field gradients and quadrupole couplings", "method": {"name": "r²SCAN", "program": "our DFT code", "known_error": "In our tests on 74 crystals, none a known magnet or with a U, 83 quadrupole couplings lay typically 10% from the measured ones, but small ones can be far off, and in four salts with nearly degenerate d orbitals Fe's Mössbauer splittings were mostly 1.6 to 3 times too large."}, "notes": ["The gradients are for atoms at rest. Vzz is the tensor's principal value of largest size. A coupling is the size of eQVzz/h, for the isotope's tabulated quadrupole moment Q (Stone, IAEA, INDC(NDS)-0833, 2021).", "The gradient at Ni is less sure than the known error says. In our repeats of gradients over 0.3 × 10²¹ V/m² that passed our other checks, our DFT code's and VASP's sizes differed by over a quarter at 17 of 48 sites of Ni and 12 of 44 of Ir, against 4% of all others.", "The gradients are those of the magnetic state, whose order, uneven filling of the orbitals or slight distortion can give a site a gradient or an asymmetry that the structure's symmetry forbids. Where it makes a site's atoms differ, the largest is given. An NQR line leaves out the hyperfine field of that order, which would split it.", "In our tests on five metals of lanthanides with 4f in the core, each relaxed in both codes, our DFT code's and VASP's gradients at atoms other than the lanthanide and Pt differed by up to a quarter, and small ones and their asymmetries by more.", "Any hyperfine field from the 4f moments of Nd is left out.", "The remaining notes are on the crystal's structure and ground state.", "Nd is calculated as trivalent, with its 4f electrons held in the core, so their moment and levels are left out. Its PAW file is pslibrary's, regenerated with an added f projector that was set by agreement with VASP."], "caution": "The crystal's structure or ground state is in some doubt; see the notes after the results.", "structure": {"cell": {"a": 7.064}, "sites": [["Nd", "4a", 0, 0, 0], ["Ni", "16e", 0.6233, 0.6233, 0.6233], ["Cd", "4c", 0.25, 0.25, 0.25]], "relaxed_in": "r²SCAN", "starting_structure": "a calculated one from the Materials Project"}, "values": {"sites": {"Nd": {"Vzz_1e21_V_per_m2": 0.0}, "Ni": {"Vzz_1e21_V_per_m2": -1.39, "asymmetry": 0.0, "Vzz_axis": "along ⟨111⟩", "isotope": "61Ni", "quadrupole_coupling_size_MHz": 5.43, "highest_NQR_line_MHz": 2.72}, "Cd": {"Vzz_1e21_V_per_m2": 0.0}}}, "ground_state": {"method": "r²SCAN", "program": "our DFT code", "energy_above_hull_meV_per_atom": 0, "magnetic_order_without_4f_moments": "ferromagnetic"}, "notes_on_the_results": {"notes": ["Among the atoms of Ni, Vzz lies along 4 different directions.", "By Löwdin's projections, Ni's d orbitals hold 8.90 electrons, and dxy + dx²−y² − (dxz + dyz)/2 − dz² is +0.15, with z along the axis of Vzz. These counts move charge from anions to cations, so they compare only between sites with like neighbours, and to about 0.03 electron. A positive imbalance makes Vzz more positive, but uneven p orbitals, which aren't counted, often outweigh it.", "The remaining notes are on the crystal's structure and ground state.", "DFT often gives a metal weak moments, outside its 4f shells, that the real one lacks, so this one's may not be real."]}, "run_times": {"this_property": ["Our DFT code, r²SCAN single point with electric field gradients (6 atoms, 17×17×17 k-mesh, spin-polarised): 40 s on 16 vCPUs (AMD EPYC).", "Our DFT code, r²SCAN single point with electric field gradients (6 atoms, 13×13×13 k-mesh, spin-polarised): 72 s on 4 vCPUs (AMD EPYC).", "Our DFT code, r²SCAN single point (6 atoms, 1,024 k-points, spin-polarised): 51 s on 4 vCPUs (AMD EPYC).", "Together these used 19 vCPU-minutes."]}}